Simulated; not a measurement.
{"film": "amorphous In–Ga–Zn oxide (In:Ga:Zn = 3:1:2)", "defect": "an oxygen vacancy", "series": "Oxygen vacancies in amorphous In–Ga–Zn oxide (In:Ga:Zn = 3:1:2), from site to site", "method": "Plane-wave PAW DFT in our DFT code, at the one k-point (¼, ¼, ¼) and at the film's own fixed lattice. r²SCAN found the structures, with the middle of a smooth cutoff at 330 eV in the searches and then at 540 eV. HSE06, DD-PBE0 and HISS are single points at those structures, at 510 eV. DD-PBE0 has 1/ε∞ = 0.26 of exact exchange, by the film's calculated ε∞, and HISS is a double range-separated hybrid. An even number of electrons was relaxed without spin, and then tested for a lower magnetic state in r²SCAN, but in the hybrids only at saddles with a narrow gap. \"HSE06, relaxed\" is no single point, but has each structure converged again in HSE06. At each charge DFT relaxed starting structures about the site, and for a full shell that stayed there a learned potential proposed more. The lowest form at the site was taken, which needn't be the lowest in the cell. Where hops were searched, it then settled, step by step, into any lower minimum that it reaches with its electrons kept, either over less than 0.2 eV or, if that minimum is no hop away, by a way no higher than its lowest hop. Values are for the settled form unless they say otherwise. A vacancy lies at that O site of the perfect film which is left over when all O are matched to those by the least movement, so it can move while trapped electrons stay on some of the same metals. An ionised one often settles at another site, and its main level then includes that move. Annealing, which wasn't done, would let an ionised one find lower sites and the glass close up further about it, and so raise its levels. A formation energy has the Fermi level at the conduction edge, counts O from ½O₂ and H from ½H₂ at rest, and has Kumagai and Oba's correction for a charge's images. A level (q/q′) is the Fermi level at which those charges tie. Levels are counted from the same method's conduction edge in the perfect cell, with its atoms at rest, so a negative one is in the gap and a positive one in the band. That edge is at Γ, from a 2×2×2 mesh. Electrons that spread over more than a quarter of the atoms are the band's, and give no value. Atoms' shares and charges, lengths and harmonic wavenumbers are r²SCAN's. A free energy adds the ideal gas and three modes for each atom that comes or goes, and no other change in the film's vibrations or edges. To see whether the glass itself had relaxed, each full shell's form was undone, with any missing O put back in the best of up to 25 holes. A form one hop away wasn't, and may include such a gain. It's the end of one of the lowest few hops, and others may end lower. In, Ga and Zn count as bonded to O within 2.65, 2.35 and 2.5 Å, and to H within 2.45, 2.2 and 2.25. A bond to O is broken or made if it passes that by 0.15 Å on both sides. Coordinates are in Å from the O, the vacant site, the H or the middle of two H.", "film's_making": "The film is modelled by 7 cubic, periodic and stoichiometric cells of 168 atoms, with no surface and no hydrogen of their own. A learned potential cooled each from a melt, at 10 K/ps from 1,900 to 700 K, at no pressure. 1 more of this film's cells was dropped for beginning to crystallise. r²SCAN relaxed the cells to zero pressure, though a cube keeps a shear stress of about 1 GPa, and aged them: it put a vacancy (neutral, and +2) or a proton at each O, or a hydride beside each metal atom, relaxed, undid that and relaxed again, and kept any form that was over 0.04 eV lower with no O–O or metal–metal bond. A wider search can still find lower ones. A sputtered or ALD film isn't made so, and its structure may differ.", "known_errors": "At 34 sites r²SCAN's search was repeated with twice the effort and another seed. Of their 60 forms, 49 kept their energy within 0.05 eV. Seven came out lower, by up to 0.4 eV (about 30% of r²SCAN's gap), and four higher, by up to 0.75. Forms in five compositions were relaxed again in cells eight times as large, in r²SCAN at the lower cutoff and with no new search. Some bare vacancies then gave their electrons to the band, and fell by 0.4 to 1.5 eV (30% of r²SCAN's gap or more), so the small cell can hold forms that a film wouldn't. They were all three neutral ones whose filled level lay within 0.3 eV of the conduction edge, three of 13 from there to 0.7, and seven of nine at +1 within 0.6, but none of 13 deeper forms. With electrons kept at the defect, 39 levels moved by 0.05 eV (root mean square; 4% of that gap), and 81 formation energies by 0.06, but 20 others, in which more than five atoms move over 0.5 Å, by 0.18 (15%). At the same structures, 16 r²SCAN levels differed in VASP by 0.04 eV, and 40 formation energies by 0.07 (root mean squares; 3 and 5% of the gap). From each method's conduction edge, 29 levels lay on average 0.57 eV higher in r²SCAN than in the RPA with G₀W₀'s edge, and 0.40 higher in HSE06 (19 and 14% of G₀W₀'s gap). DD-PBE0's and HISS's differed from the RPA's by 2 and 5% of it (root mean squares), though their gaps are 17% wider. Where the ionised vacancy barely stays at its site, how far it settles depends on the search. ", "lab_check": "We found no measured thermodynamic level or formation energy of this defect in an amorphous film, so those and their trends with composition are unchecked. In crystalline ZnO, each method makes the vacancy deep, with no stable +1 charge, as is observed. Its filled level's depth there was 32% (1.0 eV) less than its absorption peak's energy in HSE06, which misses our bar of 0.8 eV, and 9 to 11% less in DD-PBE0 and HISS. With no bar set, 53 neutral vacancies' filled levels in amorphous InGaZnO₄ were compared with the mean optical depths of states in two sorts of transistor, which were put down to vacancies only by comparison with DFT. On average HSE06's were 17 and 31% too shallow, DD-PBE0's 36 and 13% too deep, and HISS's within 15%. HSE06's gap of amorphous InGaZnO₄ is 21% under measured ones, and DD-PBE0's and HISS's are 8 to 9% over.", "cell": {"atoms": "In36 Ga12 Zn24 O96", "side_Å": 12.86, "film's_density_g/cm³": 6.19}, "site": "cell 6, site 148 (InZn2), an O that was chosen at random, apart from its cell's others", "that_O_in_the_perfect_film": {"its_metals_(and_how_many_O_each_has)": "Zn at 1.93 Å (4 O), Zn at 1.94 Å (4 O), In at 2.05 Å (6 O)", "Bader_charge_e": -1.28, "electron's_potential_energy_over_the_mean_at_O_eV": 0.22, "atoms_within_3.5_Å_xyz": "O 0.00 0.00 0.00; Zn -1.59 -0.16 -1.08; Zn -0.71 0.12 1.80; In 1.44 -1.46 0.04; O -1.81 1.74 -1.54; O -1.40 1.94 1.96; In 0.07 2.46 -1.92; O 3.11 0.03 0.39; O 0.88 -2.35 1.94; O -3.21 -0.07 0.08; O 2.05 -1.25 -2.22; O 2.09 1.82 -1.75; O -1.93 -1.36 2.32; O 0.46 -3.15 -1.05; O 2.07 2.20 1.51; O -1.88 -1.55 -2.35; O 0.68 0.07 3.32; Ga 2.91 1.84 -0.11; Zn -0.84 -2.98 1.62"}, "cell's_gap_eV": {"r²SCAN": 1.11, "HSE06": 2.2, "DD-PBE0": 2.98, "HISS": 3.09, "HSE06, relaxed": 2.25}, "calculated_static_permittivity_in_the_correction": 13.9, "charges": [{"charge": "+2", "starting_structures": "31, of which 9 went to another place or bonding", "has_settled_at_another_O_site": {"its_metals_(and_how_many_O_each_has)": "Ga at 1.99 Å (5 O), In at 2.13 Å (5 O), In at 2.24 Å (6 O), In at 2.36 Å (6 O)", "Bader_charge_e": -1.32, "electron's_potential_energy_over_the_mean_at_O_eV": 0.37}, "from_the_chosen_site_Å": 5.55, "film's_change": {"furthest_move": "O by 3.31 Å", "move_over_0.5_Å": "3 O", "bonds_broken": "4 In–O, 1 Ga–O and 1 Zn–O", "bonds_made": "2 In–O and 3 Zn–O"}, "atoms_within_3.5_Å_xyz": "O -0.08 1.54 -0.78; Ga -0.67 0.25 -2.06; In 1.61 1.01 1.31; In -1.66 1.68 0.63; In -1.29 -2.03 0.54; O -2.21 -0.26 1.19; O -1.42 -1.38 -1.57; O -0.24 1.51 2.18; O 0.60 -2.82 0.14; O 0.87 -0.12 -2.91; O 3.02 0.49 -0.18; Zn 2.52 -0.11 -1.99; O 2.31 -0.88 2.08", "formation_energy_eV": {"r²SCAN": 2.04, "HSE06": 2.17, "DD-PBE0": 2.87, "HISS": 3.21, "HSE06, relaxed": 2.22}, "of_which_the_images'_correction_in_r²SCAN_eV": 0.42, "a_lower_form_one_hop_away": {"hop": "the vacancy moves", "barrier_in_r²SCAN_eV": 0.53, "formation_energy_eV": {"r²SCAN": 1.68, "HSE06": 1.69, "DD-PBE0": 2.38, "HISS": 2.59, "HSE06, relaxed": 1.73}}, "formation_energy_at_the_chosen_site,_before_it_settles_eV": {"r²SCAN": 3.45, "HSE06": 3.51, "DD-PBE0": 4.21, "HISS": 4.58, "HSE06, relaxed": 3.56}}, {"charge": "+1", "starting_structures": "3, of which 1 gave electrons to the conduction band", "trapped_electrons": {"of_the_highest_filled_level": "In with 5 O has 24% (and gains 0.44 e), Zn with 3 O has 12% (and gains 0.15 e), Zn with 3 O has 8% (and gains 0.11 e)", "closest_of_those_metals": "In–Zn at 3.23 Å, against 3.19 in the perfect film"}, "film's_change": {"furthest_move": "Zn by 0.25 Å"}, "trapped_electrons'_Kohn–Sham_level_eV": {"r²SCAN": -0.75, "HSE06": -1.31, "DD-PBE0": -2.04, "HISS": -1.91, "HSE06, relaxed": -1.22}, "formation_energy_eV": {"r²SCAN": 4.06, "HSE06": 4.05, "DD-PBE0": 4.42, "HISS": 4.78, "HSE06, relaxed": 4.09}, "of_which_the_images'_correction_in_r²SCAN_eV": 0.12}, {"charge": "0", "starting_structures": "31", "trapped_electrons": {"of_the_highest_filled_level": "In with 5 O has 15% (and gains 0.59 e), Zn with 3 O has 12% (and gains 0.32 e), Zn with 3 O has 12% (and gains 0.32 e)", "closest_of_those_metals": "Zn–Zn at 2.65 Å, against 3.02 in the perfect film"}, "film's_change": {"furthest_move": "Zn by 0.32 Å"}, "atoms_within_3.5_Å_xyz": "Zn -1.41 -0.24 -0.84; Zn -0.65 0.03 1.68; In 1.22 -1.37 0.06; O -1.71 1.63 -1.47; O -1.35 1.85 1.92; O 3.08 0.05 0.38; O -3.16 -0.11 0.08; O 2.02 1.80 -1.72; O 1.97 -1.23 -2.25; In 0.06 2.55 -1.99; O -1.80 -1.50 -2.23; O -1.90 -1.39 2.31; O 2.02 2.18 1.49; O 0.92 -2.49 1.99; O 0.67 0.02 3.27; O 0.44 -3.18 -1.05; Ga 2.91 1.85 -0.12", "trapped_electrons'_Kohn–Sham_level_eV": {"r²SCAN": -0.98, "HSE06": -1.63, "DD-PBE0": -2.37, "HISS": -2.25, "HSE06, relaxed": -1.61}, "formation_energy_eV": {"r²SCAN": 3.48, "HSE06": 3.3, "DD-PBE0": 3.33, "HISS": 3.75, "HSE06, relaxed": 3.29}}], "level_(+2/0)_from_the_conduction_edge_eV": {"r²SCAN": 0.72, "HSE06": 0.56, "DD-PBE0": 0.23, "HISS": 0.27, "HSE06, relaxed": 0.53}, "that_level_with_the_lower_forms_one_hop_away_eV": {"r²SCAN": 0.9, "HSE06": 0.8, "DD-PBE0": 0.47, "HISS": 0.58, "HSE06, relaxed": 0.78}, "stable_charge_at_the_conduction_edge,_before_any_hop": {"r²SCAN": "+2", "HSE06": "+2", "DD-PBE0": "+2", "HISS": "+2"}, "levels_with_every_charge_at_the_chosen_site_eV": {"(+2/0)": {"r²SCAN": 0.02, "HSE06": -0.1, "DD-PBE0": -0.44, "HISS": -0.42, "HSE06, relaxed": -0.13}, "(+2/+1)": {"r²SCAN": 0.62, "HSE06": 0.55, "DD-PBE0": 0.21, "HISS": 0.2, "HSE06, relaxed": 0.53}, "(+1/0)": {"r²SCAN": -0.58, "HSE06": -0.76, "DD-PBE0": -1.09, "HISS": -1.04, "HSE06, relaxed": -0.8}}, "correlation_energy_U_there,_the_second_electron's_level_less_the_first's_eV": {"r²SCAN": -1.2, "HSE06": -1.3, "DD-PBE0": -1.3, "HISS": -1.24, "HSE06, relaxed": -1.33}, "note_on_the_runs": "A run of rough relaxations has up to four, with the time of all and the steps of the longest.", "run_times": ["rough r²SCAN relaxations of a search, in our DFT code, 30 runs (167 to 168 atoms): 51 to 633 s each on 8 vCPUs (AMD EPYC).", "relaxations with a learned potential, and not DFT, 2 runs (167 atoms): 7 to 12 s each on one shared H100.", "r²SCAN relaxation and single point, in our DFT code, 5 runs (167 to 168 atoms): 177 to 373 s each on 8 vCPUs (AMD EPYC, Intel Xeon).", "single points in HSE06, DD-PBE0, HISS, with the search for lower states, in our DFT code, 5 runs (167 to 168 atoms): 39 to 94 s each on one H200.", "HSE06 relaxation and single point, in our DFT code, 5 runs (167 to 168 atoms): 22 to 41 s each on one H200.", "rough r²SCAN relaxations of a search, in our DFT code (167 atoms): 1,041 s on 4 vCPUs (Intel Xeon).", "the molecule O₂ in each method, in our DFT code (2 atoms): 46 s on one H200.", "r²SCAN force constants by finite differences, in our DFT code (168 atoms): 245 s on 8 vCPUs (AMD EPYC).", "single points in r²SCAN, HSE06, DD-PBE0, HISS, with the search for lower states, in our DFT code (168 atoms): 137 s on one H200.", "single points in HSE06, with the search for lower states, in our DFT code (168 atoms): 41 s on one H200."]}